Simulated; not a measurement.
{"property": "core-level binding energies and their shifts (XPS)", "surface": "amorphous Si₃N₄ with 4.3 NH₂ and 4.3 NH per nm²", "species": "O (oxygen atom), adsorbed whole. It is bonded to 1 N and 1 Si of the surface. Within the slab 1 Si–N bond opened.", "structure_from": "r²SCAN+rVV10 in our DFT code relaxed it, after a search with a learned potential. It's the lowest structure found in which the adsorbate stays whole, and its reactions, which may lead lower, weren't searched for. In that functional it lies at -3.48 eV from the clean slab and the free adsorbate.", "series": ["Core levels after adsorption of single atoms on amorphous Si₃N₄ with 4.3 NH₂ and 4.3 NH per nm², changing the element", "Core levels after adsorption of OHx on amorphous Si₃N₄ with 4.3 NH₂ and 4.3 NH per nm², changing the number of H", "Core levels after adsorption of O on NHx-ended silicon nitride, changing its form and face"], "slab": "The slab was cut from a glass that learned NEP potentials quenched from the melt, and that r²SCAN+rVV10 relaxed to zero stress. Its lower part is held, and the cut bonds there are capped with H. The learned PET-MAD-S 1.6 annealed both the glass and the slab's top, and r²SCAN+rVV10 then chose among several forms. Here its cell has 31 Si, 46 N, 28 H and O in all, on 1.16 nm², which makes 0.86 of the added species per nm². This is one patch of 1.2 nm² of one glass, whose sites differ from each other and from other patches'. Its top has tetrahedra that share an edge, which may be unusually reactive. The clean face is metastable, as a rearranged form of a slab of 105 atoms lies about 2.9 eV lower in r²SCAN+rVV10.", "definition": "A binding energy is the energy that takes one electron out of that atom's core shell, with the other electrons relaxed and the nuclei held, as in the main line of an X-ray photoelectron spectrum (XPS). It counts from the clean face's vacuum level, with the substrate's own lines held where they are on the clean face, as spectra are aligned in practice. A measured spectrum counts from the sample's Fermi level, and so lies several eV lower, so it's the distances between the lines here, the substrate's included, that compare with one. A shift is this line less the other, so that a positive one is a higher binding energy. Its initial-state part is the change in the depth of the shell's Kohn–Sham level without a hole, and its final-state part is the rest, which is negative where the hole is better screened. Satellites, multiplets and vibrations are left out.", "method": "Plane-wave PAW DFT in VASP 6.6.1, in r²SCAN, HSE06 and PBEsol, all on that one structure, with a cutoff of 450 eV, real-space projectors, Gaussian smearing of 0.05 eV, the Γ point, and the Coulomb kernel cut off across the vacuum. The PAW files are Si_GW, N_GW, H and O. Each energy is the difference of two self-consistent total energies, with and without the hole (ΔSCF). The hole is spherical and has no spin, and the rest of the core is frozen. The runs have no spin. The electron leaves the slab. Our own classical correction turns the thin slab, with a hole in every cell, into a thick solid with one hole. It treats the hole as a charge in a layered dielectric (after Komsa and Pasquarello, Phys. Rev. Lett. 110, 095505, 2013), whose permittivity is the slab's own answer to a field in r²SCAN. With a hole the bands' fillings are held, with few or no empty bands, so VASP's warnings of too few bands and of their order are expected. The energy is minimised until a step gains under 3 meV, or for at most 16 steps (twice, if those still gain over 30), in PBEsol from the ground state's orbitals, and then in each other functional from the last one's. That aims at the state which grows out of the ground state, though where the hole pulls an empty level down, electrons can drift into it. Charges are Bader's, from critic2, and count the hole's own. They're only a rough guide to a shift, since a hole makes its atom's basin swell, and the border between two atoms of one element moves easily. So a species' gain of Bader electrons overstates what the hole draws from the slab, most of all where its atom is bonded to the surface. A bond here is a distance within about 0.4 Å of the sum of two covalent radii.", "scale": "The calculation gives only differences, so each functional is made to match one measured line of each element, which no shift depends on: O 1s at 539.9 eV in H2O gas (as given by Ozaki et al., 2016); Si 2p3/2 at 107.1 eV in SiH4 gas (our estimate from the 107.3 eV that Ozaki et al., 2016 give for Si 2p, which we take for the doublet's centre); N 1s at 405.52 eV in NH3 gas (as given by Jana and Herbert, 2023).", "known_errors": "Our lab check was on OH, water and small molecules on oxides, half of them on TiO₂. r²SCAN missed 14 measured shifts between two lines of one element in one sample by 0.30 eV on average, or 11% of their mean size (HSE06 by 0.31 eV and PBEsol by 0.29 eV), and by 1.1 at most, and had the right sign in 14 of the 14 of 0.2 eV or more. It missed 4 distances between lines of unlike elements by 0.34 eV on average, or 0.16% (HSE06 by 0.26 eV and PBEsol by 0.53 eV), and by 0.5 at most. That met our own marks. It had no case like this one, with such a species on this sort of substrate, so these values' errors may be larger. On the molecules by which we chose the PAW files, r²SCAN's shifts differed on average from those of all-electron PySCF, whose whole core relaxes, by 0.03 eV for O (2%; 8 molecules; 0.05 eV in the final-state part alone), 0.18 eV for Si (7%; 6 molecules; 0.11 eV in the final-state part alone) and 0.04 eV for N (1%; 8 molecules; 0.02 eV in the final-state part alone). In tests on a few insulators and semiconductors, a line moved by 0.03 eV on average and 0.16 at most with the holes twice as far apart, at the same coverage (21 holes, in PBEsol); by 0.03 eV on average and 0.10 at most with a thicker slab (9 holes, in PBEsol); by 0.01 eV on average and 0.08 at most with a finer k-mesh (15 holes, in PBEsol); by 0.03 eV on average and 0.13 at most with a cutoff of 600 eV and exact projectors (9 holes, in r²SCAN). Between our thin slabs of one compound, the distance of the substrate's own lines from each other varies by up to about 0.4 eV (0.7 in SrTiO₃). No shift of a surface species from a free molecule was checked against measurements, and such a one also has the error of the face's vacuum level. The lines are for this coverage, and include the field of the species in the other cells. In three PBEsol tests outside metals, a quarter of the coverage moved a line by 0.14 to 0.37 eV, or 14 to 27% of the species' change to the vacuum level. A line also depends on its structure: bonds 0.02 Å shorter moved one molecule's Hf 4f by 0.22 eV.", "substrate": {"about": "Its own lines are of a hole on one atom near the clean slab's middle, which is only 5 Å under its outermost atoms, moved by their initial-state shifts to the mean of that element's atoms there.", "binding_energy_eV": {"Si 2p3/2": {"r²SCAN": 105.23, "HSE06": 105.27, "PBEsol": 105.11}, "N 1s": {"r²SCAN": 401.02, "HSE06": 401.07, "PBEsol": 401.17}}, "standard_deviation_of_those_atoms'_levels_in_r²SCAN_eV": {"Si": 0.29, "N": 0.36}, "electronic_permittivity_in_the_slab's_middle_in_r²SCAN": 4.1, "change_of_the_vacuum_level_from_the_clean_face's_in_r²SCAN_eV": 0.32}, "lines": [{"line": "O 1s", "atom": "O1", "which_is": "O, bonded to N and Si of the surface", "atoms_like_it_with_itself": 1, "bond_lengths_ang": {"surface N": [1.48], "surface Si": [1.67]}, "height_over_the_clean_face's_outermost_heavy_atom_ang": -0.6, "doubt": "Its energy was slow to settle, probably as electrons drifted into a level that the hole pulls down. So every functional's value may include some or all of that transfer, and a measured line may be split, or lie higher. ", "binding_energy_eV": {"r²SCAN": 535.86, "HSE06": 535.89, "PBEsol": 535.97}, "shifts": [{"from": "free H2O's O bonded to 2 H", "eV": {"r²SCAN": -4.04, "HSE06": -4.01, "PBEsol": -3.93}, "initial-state_part_in_r²SCAN_eV": -0.59, "final-state_part_in_r²SCAN_eV": -3.45}], "in_r²SCAN": {"bader_charge_without_and_with_the_hole_e": [-1.04, -0.6], "species'_gain_of_bader_electrons_with_the_hole": 0.56, "correction_for_the_hole's_images_already_included_eV": 2.31}}, {"line": "Si 2p3/2", "atom": "Si2", "which_is": "surface Si bonded to 3 N, and to O of the species", "atoms_like_it_with_itself": 1, "bond_lengths_ang": {"N": [1.72, 1.74, 1.76], "species O": [1.67]}, "height_over_the_clean_face's_outermost_heavy_atom_ang": -1.9, "binding_energy_eV": {"r²SCAN": 105.44, "HSE06": 105.48, "PBEsol": 105.33}, "shifts": [{"from": "the substrate's own line", "eV": {"r²SCAN": 0.21, "HSE06": 0.21, "PBEsol": 0.22}, "initial-state_part_in_r²SCAN_eV": 0.05, "final-state_part_in_r²SCAN_eV": 0.16}], "in_r²SCAN": {"bader_charge_without_and_with_the_hole_e": [3.08, 3.04], "correction_for_the_hole's_images_already_included_eV": 2.19}}, {"line": "N 1s", "atom": "N3", "which_is": "surface N bonded to H and Si, and to O of the species", "atoms_like_it_with_itself": 1, "bond_lengths_ang": {"H": [1.02], "Si": [1.76], "species O": [1.48]}, "height_over_the_clean_face's_outermost_heavy_atom_ang": -0.6, "doubt": "Its energy was slow to settle, probably as electrons drifted into a level that the hole pulls down. So every functional's value may include some or all of that transfer, and a measured line may be split, or lie higher. ", "binding_energy_eV": {"r²SCAN": 403.21, "HSE06": 403.32, "PBEsol": 403.24}, "shifts": [{"from": "the substrate's own line", "eV": {"r²SCAN": 2.19, "HSE06": 2.25, "PBEsol": 2.08}, "initial-state_part_in_r²SCAN_eV": 1.65, "final-state_part_in_r²SCAN_eV": 0.54}], "in_r²SCAN": {"bader_charge_without_and_with_the_hole_e": [-0.99, -0.91], "correction_for_the_hole's_images_already_included_eV": 2.31}}], "agreement_of_the_functionals": {"shifts_whose_sign_they_agree_on": 3, "shifts_whose_sign_they_disagree_on": 0, "their_mean_span": "0.09 eV, or 4% of the shifts' mean size"}, "clean_face's_top_atoms'_binding_energies_in_r²SCAN_eV": ["N bonded to 2 H and Si, 1.0 Å deep: 402.50", "Si bonded to 4 N, 2.6 Å deep: 105.38", "N bonded to H and 2 Si, 2.2 Å deep: 401.38", "N bonded to 3 Si, 3.2 Å deep: 400.43", "N bonded to 3 Si, 3.0 Å deep: 401.13"], "structure": {"about": "In Å, with z along the outward normal. The atoms with lines are numbered, and the rest of the species and the slab's nearest atoms follow.", "cell_ang": [[10.728, 0.0, 0.0], [0.593, 10.854, 0.0], [0.0, 0.0, 20.0]], "atoms": ["O1 0.00 0.00 0.00", "Si2 0.65 0.73 -1.36", "N3 -1.48 0.02 -0.05", "H -1.73 -0.81 0.49", "N -0.69 1.08 -2.37", "N 1.40 2.24 -0.96", "N 1.47 -0.60 -2.17", "Si -1.82 -0.07 -1.78", "H 0.04 -2.61 -0.19", "Si 2.80 2.11 -2.04", "N 1.79 1.94 -3.46", "N -3.48 0.24 -1.93", "Si 0.36 -1.52 -3.16", "N -1.22 -1.52 -2.49", "Si 0.28 3.64 -1.02", "N 3.69 0.68 -1.72", "Si 3.14 -0.67 -2.69", "Si -1.20 2.48 -3.30", "H 4.09 0.50 -0.81", "Si 1.88 0.65 -4.64", "H 5.89 -0.80 0.56", "N -1.24 3.63 -1.99"]}, "run_times": ["the ground state of a slab in VASP, in PBEsol and then r²SCAN and then HSE06, with its answer to a field (106 atoms): 425 s on 16 vCPUs (AMD EPYC).", "a core hole of a slab in VASP, in PBEsol and then r²SCAN and then HSE06, 3 runs (106 atoms): 444 to 804 s each on 16 vCPUs (AMD EPYC, Intel Xeon)."]}